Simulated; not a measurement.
{"formula": "Ti2NiPd9", "space_group": "P4/mmm", "property": "altermagnetism and spin splitting", "method": {"name": "r²SCAN", "program": "dft", "known_error": "Its classing of a given order agreed with a second analysis for all 137 antiferromagnets in our tests, so it is as sure as the calculated order and structure."}, "notes": ["In the calculated order, spins are opposed in half of the Ni–Ni pairs at 3.89 Å and in all at 5.50 Å. The real crystal's pattern can be another.", "The remaining notes are on the crystal's structure and ground state.", "r²SCAN can give a metal moments that are too large, or that the real one lacks, and can choose the wrong order."], "values": {"is_altermagnet": false, "largest_spin_moment_within_a_sphere_μB": 1.28}, "structure": {"cell": {"a": 3.89, "c": 11.581}, "sites": [["Ti", "2g", 0, 0, 0.3263], ["Ni", "1a", 0, 0, 0], ["Pd", "1c", 0.5, 0.5, 0], ["Pd", "2e", 0, 0.5, 0.5], ["Pd", "2h", 0.5, 0.5, 0.3342], ["Pd", "4i", 0, 0.5, 0.1679]], "relaxed_in": "r²SCAN", "starting_structure": "a calculated one from the Alexandria database"}, "ground_state": {"method": "r²SCAN", "program": "dft", "energy_above_hull_meV_per_atom": 29, "magnetic_order": "antiferromagnetic"}, "notes_on_the_results": {"notes": ["It isn't an altermagnet, since a translation takes one spin's atoms to the other's, which makes the two spins' bands the same at every k-point. None of the orders that were searched is one."]}}